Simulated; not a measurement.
{"formula": "AlTaS4", "space_group": "P2/m", "property": "Seebeck coefficient against doping and temperature", "of": {"carriers": "electrons"}, "method": {"name": "Boltzmann equation at a constant relaxation time, on HSE06's bands with spin–orbit coupling, as our own script fitted them to its levels and r²SCAN's", "program": "The DFT code and BoltzTraP2 26.3.1", "known_error": "In our tests on 16 doped crystals with gaps under 1 eV in r²SCAN, it missed 66 measured coefficients by 20 μV/K in the median, and nine in ten by under 70."}, "notes": ["BoltzTraP2 interpolated the bands from 504 k-points that symmetry leaves distinct, and misses further points near the edges by about 1 meV.", "The undoped values hang on the gap, and the coefficient above all on the assumption that electrons and holes have the same relaxation time. At 300 K they hold only for a perfect crystal, since a real one's defects can outnumber so few carriers. At 300 K the coefficient can be tens of μV/K off, since the sums count no state over 18 kT from the Fermi level.", "Each mass is that of one parabolic band with as many electrons and the same conductivity or Seebeck coefficient. Those are of the electrons alone, and count the undoped crystal's own among them.", "While one sign of carrier conducts, the coefficient depends on how the relaxation time changes with energy, and not on its length. The second set of values has scattering in proportion to the density of states, which in doped crystals missed measurements by more, nearly always falling short, and sometimes had the wrong sign.", "The highest power factor is sought among the dopings of 10¹⁷ to 10²¹ per cm³ that give the coefficient the carriers' own sign, and leave the Fermi level within 0.5 eV of the gap.", "Doping only moves the Fermi level in the static crystal's bands, which is crude at 10²¹ per cm³. Phonon drag and polarons are left out, and whether the crystal can be so doped or so heated isn't calculated."], "caution": "Some of these results are doubtful; see the notes after them.", "structure": {"cell": {"a": 6.035, "b": 3.431, "c": 6.254, "beta": 109.13}, "sites": [["Al", "1a", 0, 0, 0], ["Ta", "1e", 0.5, 0.5, 0], ["S", "2m", 0.2567, 0, 0.7553], ["S", "2n", 0.237, 0.5, 0.2262]], "relaxed_in": "r²SCAN+rVV10", "starting_structure": "a calculated one from the Alexandria database"}, "values": {"net_doping_per_cm3": [1e+18, 1e+19, 1e+20, 1e+21], "seebeck_coefficient_microvolt_per_K": {"300 K": [-478, -290, -124, -27], "600 K": [-522, -377, -188, -51], "900 K": [-210, -359, -230, -73]}, "seebeck_coefficient_with_scattering_by_density_of_states_microvolt_per_K": {"300 K": [-353, -176, -89, -8], "600 K": [-460, -305, -143, -26], "900 K": [-274, -328, -184, -41]}, "seebeck_coefficient_by_axis_microvolt_per_K": {"best conducting": {"300 K": [-484, -295, -127, -30], "600 K": [-561, -382, -192, -54], "900 K": [-389, -401, -235, -75]}, "second": {"300 K": [-466, -279, -117, 3], "600 K": [-446, -361, -171, -8], "900 K": [160, -263, -202, -34]}, "third": {"300 K": [-382, -192, -40, -24], "600 K": [213, -263, -106, -171], "900 K": [295, 344, -177, -283]}}, "conductivity_over_relaxation_time_1e18_per_ohm_m_s": {"300 K": [0.095, 0.94, 8.8, 62], "600 K": [0.095, 0.85, 8.1, 61], "900 K": [0.47, 0.93, 7.5, 59]}, "conductivity_over_relaxation_time_by_axis_1e18_per_ohm_m_s": {"best conducting": {"300 K": [0.23, 2.3, 22, 170], "600 K": [0.23, 2.1, 21, 170], "900 K": [0.98, 2.3, 19, 160]}, "second": {"300 K": [0.048, 0.47, 4.1, 17], "600 K": [0.045, 0.39, 3.5, 16], "900 K": [0.3, 0.41, 3.0, 15]}, "third": {"300 K": [0.008, 0.067, 0.26, 0.58], "600 K": [0.0078, 0.031, 0.19, 0.75], "900 K": [0.13, 0.081, 0.16, 1.5]}}, "undoped_seebeck_coefficient_microvolt_per_K": {"300 K": -330, "600 K": -223, "900 K": -164}, "undoped_seebeck_coefficient_with_scattering_by_density_of_states_microvolt_per_K": {"300 K": -400, "600 K": -275, "900 K": -248}, "undoped_seebeck_coefficient_by_axis_microvolt_per_K": {"best conducting": {"300 K": -932, "600 K": -534, "900 K": -372}, "second": {"300 K": 662, "600 K": 355, "900 K": 237}, "third": {"300 K": -221, "600 K": 157, "900 K": 274}}, "undoped_conductivity_over_relaxation_time_1e18_per_ohm_m_s": {"300 K": 4.7e-05, "600 K": 0.036, "900 K": 0.44}, "undoped_conductivity_over_relaxation_time_by_axis_1e18_per_ohm_m_s": {"best conducting": {"300 K": 8e-05, "600 K": 0.069, "900 K": 0.89}, "second": {"300 K": 4.8e-05, "600 K": 0.03, "900 K": 0.31}, "third": {"300 K": 1.3e-05, "600 K": 0.011, "900 K": 0.14}}, "undoped_carriers_of_each_sign_per_cm3": {"300 K": 320000000000000.0, "600 K": 2.9e+17, "900 K": 3.9e+18}, "fermi_level_above_the_conduction_band_bottom_eV": {"300 K": [-0.06, 0.0, 0.09, 0.36], "600 K": [-0.2, -0.08, 0.06, 0.36], "900 K": [-0.24, -0.17, 0.01, 0.34]}, "conductivity_mass_in_electron_masses": {"300 K": [0.3, 0.3, 0.32, 0.46], "600 K": [0.33, 0.33, 0.35, 0.46], "900 K": [0.36, 0.36, 0.37, 0.48]}, "seebeck_mass_in_electron_masses": {"300 K": [0.89, 0.94, 1.0, 0.91], "600 K": [0.94, 0.94, 0.93, 0.86], "900 K": [0.91, 0.91, 0.9, 0.84]}, "highest_power_factor_over_relaxation_time_1e10_W_per_m_K2_s": {"300 K": 14, "600 K": 29, "900 K": 45}, "doping_at_that_power_factor_per_cm3": {"300 K": 7e+19, "600 K": 1e+20, "900 K": 2e+20}, "seebeck_coefficient_at_that_power_factor_microvolt_per_K": {"300 K": -146, "600 K": -161, "900 K": -162}, "gap_of_these_bands_eV": 0.55}, "ground_state": {"method": "r²SCAN+rVV10", "program": "dft", "energy_above_hull_meV_per_atom": 47, "magnetic_order": "none"}, "notes_on_the_results": {"notes": ["The bands are r²SCAN's, corrected by a fit to HSE06's own levels at 68 k-points. Near the edges the fit misses a point that is left out of it by about 4 meV, on average.", "The bands have a gap of 0.55 eV, against a gap of 0.17 eV in r²SCAN with spin–orbit coupling.", "Within 0.3 eV of their bottom, the conduction bands have minima at Γ (one valley) and at the zone-boundary point k = (0.5, 0, −0.5) (one valley, 0.05 eV higher). Here k is in the reciprocal axes of the conventional cell. Valleys with a barrier of under 15 meV between them count as one.", "The undoped crystal's own electrons and holes change the coefficient by 10 μV/K or more up to 10¹⁸ per cm³ at 600 K and up to 10¹⁹ at 900 K, and the second set's often at heavier doping and lower temperature too. Those values hang on the gap, and on giving electrons and holes the same relaxation time.", "The values without an axis are for grains of all orientations side by side. In so low a symmetry the axes are the conductivity's principal ones, which are found anew at each doping and temperature. It can conduct under 5% as well along the third as it does at best, so the coefficient there is of little use, and a few carriers of the other sign can set it.", "The remaining notes are on the crystal's structure and ground state.", "In r²SCAN+rVV10, a gap as narrow as this crystal's is often half the real one, or less."]}, "run_times": {"this_property": ["r²SCAN single point, 2 runs (6 atoms): 6 s (80 k-points) and 9 s (324 k-points) on 4 vCPUs (AMD EPYC).", "r²SCAN single point with band energies (6 atoms, 180 k-points, bands at 295 k-points): 7 s on 16 vCPUs (AMD EPYC).", "r²SCAN single point with band energies (6 atoms, 180 k-points, bands at 21 k-points): 8 s on 4 vCPUs (AMD EPYC).", "r²SCAN+SOC single point with band energies, 5 runs (6 atoms, 144 k-points): from 6 s (bands at 9 k-points) to 17 s (bands at 266 k-points) on 16 vCPUs, summing to 54 s.", "Gaussian-process model of a hybrid's correction to the bands, 3 runs: 1 s each on 4 vCPUs (AMD EPYC), summing to 3 s.", "HSE06+SOC single point with band energies, 2 runs (6 atoms, 54 k-points, light settings): 17 s (bands at 20 k-points) and 43 s (bands at 28 k-points) on 16 vCPUs.", "BoltzTraP2, band interpolation and Boltzmann transport (6 atoms, 5 bands, 504 irreducible k-points): 6 s on 4 vCPUs (AMD EPYC).", "BoltzTraP2, band interpolation and search for valleys (6 atoms, 5 bands, 504 irreducible k-points): 5 s on 4 vCPUs (AMD EPYC).", "Together these used 35 vCPU-minutes."]}}